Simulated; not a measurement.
{"formula": "LaNiPdSnSb", "space_group": "P4/nmm", "property": "electric field gradients and quadrupole couplings", "method": {"name": "r²SCAN", "program": "our DFT code", "known_error": "In our tests on 74 crystals, 83 quadrupole couplings of various elements lay typically 10% from the measured ones, and within 25% four times in five, though small ones can be far off."}, "notes": ["The gradients are for atoms at rest. Vzz is the tensor's principal value of largest size. A coupling is the size of eQVzz/h, for the isotope's tabulated quadrupole moment Q (Stone, IAEA, INDC(NDS)-0833, 2021).", "Spin–orbit coupling is left out, which can move the gradients at and beside Sn and Sb. In our tests it moved some heavy elements' by next to nothing, and Bi's in Bi₂Se₃ by over half.", "The gradient at Pd is what is left of large parts that cancel. In our repeats of gradients over 0.3 × 10²¹ V/m² that passed our other checks, our DFT code's and VASP's sizes differed by over a quarter at 3 of 36 sites of Pd and 12 of 55 of Pt.", "The gradient at Ni is less sure than the known error says. In our repeats of gradients over 0.3 × 10²¹ V/m² that passed our other checks, our DFT code's and VASP's sizes differed by over a quarter at 17 of 48 sites of Ni and 12 of 44 of Ir, against 4% of all others."], "caution": "Some of these results are doubtful; see the notes after them.", "structure": {"origin_choice": 2, "cell": {"a": 4.45, "c": 10.837}, "sites": [["La", "2c", 0.25, 0.25, 0.2285], ["Ni", "2a", 0.75, 0.25, 0], ["Pd", "2c", 0.25, 0.25, 0.6416], ["Sn", "2b", 0.75, 0.25, 0.5], ["Sb", "2c", 0.25, 0.25, 0.8851]], "relaxed_in": "r²SCAN", "starting_structure": "a calculated one from the Open Quantum Materials Database"}, "values": {"sites": {"La": {"Vzz_1e21_V_per_m2": 4.24, "asymmetry": 0.0, "isotope": "139La", "quadrupole_coupling_size_MHz": 21.1, "highest_NQR_line_MHz": 4.52}, "Ni": {"Vzz_1e21_V_per_m2": -0.46, "asymmetry": 0.0, "isotope": "61Ni", "quadrupole_coupling_size_MHz": 1.82, "highest_NQR_line_MHz": 0.908}, "Pd": {"Vzz_1e21_V_per_m2": -2.55, "asymmetry": 0.0, "isotope": "105Pd", "quadrupole_coupling_size_MHz": 40.6, "highest_NQR_line_MHz": 12.2}, "Sn": {"Vzz_1e21_V_per_m2": -14.9, "asymmetry": 0.0}, "Sb": {"Vzz_1e21_V_per_m2": 4.53, "asymmetry": 0.0, "Vzz_axis": "along c (towards a neighbouring Pd)", "isotope": "121Sb", "quadrupole_coupling_size_MHz": 59.4, "highest_NQR_line_MHz": 17.8}}}, "ground_state": {"method": "r²SCAN", "program": "our DFT code", "energy_above_hull_meV_per_atom": 21, "magnetic_order": "none"}, "notes_on_the_results": {"notes": ["By Löwdin's projections, Sb's p orbital along the axis of Vzz holds 1.22 electrons, and the two across it 1.26 each on average. These counts move charge from anions to cations, so they compare only between sites with like neighbours, and to about 0.03 electron. In our tests an imbalance of under 0.2 electron followed the gradient poorly.", "At La, Ni, Pd and Sn, a coarser mesh of k-points may change the gradient by up to a quarter, or by 0.04 × 10²¹ V/m² where it is small."]}, "run_times": {"this_property": ["Our DFT code, r²SCAN single point with electric field gradients (10 atoms, 1,960 k-points): 29 s on 16 vCPUs (AMD EPYC).", "Our DFT code, r²SCAN single point with electric field gradients (10 atoms, 800 k-points): 43 s on 4 vCPUs (AMD EPYC).", "Our DFT code, r²SCAN single point (10 atoms, 384 k-points): 38 s on 4 vCPUs (AMD EPYC).", "Together these used 13 vCPU-minutes."]}}